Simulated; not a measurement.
{"formula": "OsAsSe", "space_group": "P2_1/c", "property": "electric field gradients and quadrupole couplings", "method": {"name": "r²SCAN", "program": "dft", "known_error": "These runs use's own PAW data, which differ from the ground state's."}, "notes": ["The gradients are for atoms at rest. Vzz is the tensor's principal value of largest size. A coupling is the size of eQVzz/h, for the isotope's tabulated quadrupole moment Q (Stone, IAEA, INDC(NDS)-0833, 2021).", "Spin–orbit coupling is left out, which can move the gradients at and beside Os. In our tests it moved some heavy elements' by next to nothing, and Bi's in Bi₂Se₃ by over half.", "We haven't compared a gradient at Os with measurement, so the known error doesn't cover it."], "structure": {"cell": {"a": 6.128, "b": 6.093, "c": 6.2, "beta": 112.45}, "sites": [["Os", "4e", 0.2257, 0.0029, 0.2061], ["As", "4e", 0.3559, 0.1323, 0.6192], ["Se", "4e", 0.159, 0.6281, 0.3124]], "relaxed_in": "r²SCAN", "starting_structure": "a calculated one from the Materials Project"}, "values": {"sites": {"Os": {"Vzz_1e21_V_per_m2": -15.5, "asymmetry": 0.18, "Vzz_axis": "along its bonds to As and Se", "isotope": "189Os", "quadrupole_coupling_size_MHz": 323, "highest_NQR_line_MHz": 162}, "As": {"Vzz_1e21_V_per_m2": 26.6, "asymmetry": 0.11, "isotope": "75As", "quadrupole_coupling_size_MHz": 200, "highest_NQR_line_MHz": 100}, "Se": {"Vzz_1e21_V_per_m2": -7.57, "asymmetry": 0.24}}}, "ground_state": {"method": "r²SCAN", "program": "dft", "energy_above_hull_meV_per_atom": 23, "magnetic_order": "none"}, "notes_on_the_results": {"notes": ["By Löwdin's projections in the DFT code, Os's d orbitals hold 7.14 electrons, and dxy + dx²−y² − (dxz + dyz)/2 − dz² is −0.26, with z along the axis of Vzz. These counts move charge from anions to cations, so they compare only between sites with like neighbours, and to about 0.03 electron. A positive imbalance makes Vzz more positive, but uneven p orbitals, which aren't counted, often outweigh it.", "The remaining notes are on the crystal's structure and ground state.", "The crystal lies 23 meV per atom above another structure of this formula, one built by analogy with a form of RuAsSe, in space group P2_1.", "At its size, the gap in r²SCAN is typically 20 to 40% too narrow, by our tests, and can be under half the real one."]}, "run_times": {"this_property": ["r²SCAN single point with electric field gradients (12 atoms, 180 k-points): 50 s on 4 vCPUs (Intel Xeon).", "r²SCAN single point (12 atoms, 180 k-points): 40 s on 4 vCPUs (Intel Xeon).", "Together these used 6.0 vCPU-minutes."]}}